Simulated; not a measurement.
{"series": "A free film of polar orthorhombic (Pca2₁) Hf0.5Zr0.5O2 with (011) faces, 8 layers of cations thick, in a 1×2 cell, at its crystal's own lattice", "what_changes": "what cancels the polarisation's bound charge", "about": "These values are gathered from the members' own records, and the series may have further members that aren't given here. A pair of members is compared in the methods that have both. The methods disagree on it if two put it in opposite orders, each by more than any stated margin, and it's otherwise too close to tell if one is within that margin. Signs are counted likewise. A percentage is null where the mean size is within the margin. Agreement between methods doesn't show that they're right.", "quantities": [{"quantity": "the film's energy over the compound's usual crystal, against free HF and H2O at 0 K, in meV per cation", "methods_and_checks": ["Single points, in VASP unless another code is named, on r²SCAN+rVV10 structures that the learned potential PET-MAD searched, at 0 K with static nuclei. One-shot HSE06 is HSE06's energy and levels on r²SCAN+rVV10's orbitals, without self-consistency. It hasn't been checked against measurements. A search with twice the effort, from another seed, found a lower form, by over 0.02 J/m², in 3 of 34 films with an ending or moved ions that keep their phase. The largest gain was 0.09 J/m², or 8% of their mean surface energy. The records give the forms so found, but a film with no such start may have missed as much."], "members": [{"member": "1 × (F⁻ added on the polarisation's positive face and O replaced by F on its negative one)", "note": "Its faces have over 11 μC/cm² of uncancelled charge. The bare film that its change counts from is only metastable, 0.35 J/m² over one that has left the phase, in r²SCAN+rVV10.", "r²SCAN+rVV10": 491.3, "r²SCAN": 431.5, "PBEsol": 405.8, "LDA": 458.4, "one-shot HSE06": 404.0}, {"member": "3 × (F⁻ added on the polarisation's positive face and O replaced by F on its negative one)", "note": "Its faces have over 11 μC/cm² of uncancelled charge. The bare film that its change counts from is only metastable, 0.35 J/m² over one that has left the phase, in r²SCAN+rVV10. It seems to have split into two opposed polar domains, so no shift is given.", "r²SCAN+rVV10": 294.1, "r²SCAN": 246.8, "PBEsol": 238.9, "LDA": 269.5, "one-shot HSE06": 240.8}], "agreement": {"margin": 3.0, "all methods": {"on_each_member's_sign": {"agree": 2, "disagree": 0}, "on_each_pair's_order": {"agree": 1, "disagree": 0}}, "r²SCAN against r²SCAN+rVV10": {"on_each_member's_sign": {"agree": 2, "disagree": 0}, "on_each_pair's_order": {"agree": 1, "disagree": 0}, "mean_difference": -53.6, "mean_absolute_difference_as_percent_of_the_mean_size": 13.6, "mean_absolute_difference_in_changes_between_members_as_percent_of_their_mean_size": 6.3}, "PBEsol against r²SCAN+rVV10": {"on_each_member's_sign": {"agree": 2, "disagree": 0}, "on_each_pair's_order": {"agree": 1, "disagree": 0}, "mean_difference": -70.4, "mean_absolute_difference_as_percent_of_the_mean_size": 17.9, "mean_absolute_difference_in_changes_between_members_as_percent_of_their_mean_size": 15.4}, "LDA against r²SCAN+rVV10": {"on_each_member's_sign": {"agree": 2, "disagree": 0}, "on_each_pair's_order": {"agree": 1, "disagree": 0}, "mean_difference": -28.8, "mean_absolute_difference_as_percent_of_the_mean_size": 7.3, "mean_absolute_difference_in_changes_between_members_as_percent_of_their_mean_size": 4.2}, "one-shot HSE06 against r²SCAN+rVV10": {"on_each_member's_sign": {"agree": 2, "disagree": 0}, "on_each_pair's_order": {"agree": 1, "disagree": 0}, "mean_difference": -70.3, "mean_absolute_difference_as_percent_of_the_mean_size": 17.9, "mean_absolute_difference_in_changes_between_members_as_percent_of_their_mean_size": 17.2}}}, {"quantity": "the film's gap, in eV", "methods_and_checks": [{"for": ["1 × (F⁻ added on the polarisation's positive face and O replaced by F on its negative one)", "1 × (O²⁻ added on the polarisation's positive face and O²⁻ taken off on its negative one)", "3 × (F⁻ added on the polarisation's positive face and O replaced by F on its negative one)"], "about": "Single points, in VASP unless another code is named, on r²SCAN+rVV10 structures that the learned potential PET-MAD searched, at 0 K with static nuclei. One-shot HSE06 is HSE06's energy and levels on r²SCAN+rVV10's orbitals, without self-consistency. The crystals' ionisation energies in HSE06, one-shot or self-consistent, against 9 from photoemission on oxides and GaN: 7% off on average (our mark is 10%), and 3 are too large in size; the changes between them are 71% off (mark 50%), and 24 of 27 go the right way. This missed our marks. A search with twice the effort, from another seed, found a lower form, by over 0.02 J/m², in 3 of 34 films with an ending or moved ions that keep their phase. The largest gain was 0.09 J/m², or 8% of their mean surface energy. The records give the forms so found, but a film with no such start may have missed as much. One-shot gaps are wider than self-consistent ones by 10% in TiO2, 32% in CeO2, and within 5% of them in our other compounds that had both."}, {"for": ["1 × (OH⁻ added on the polarisation's positive face and H⁺ added on its negative one)", "3 × (OH⁻ added on the polarisation's positive face and H⁺ added on its negative one)"], "about": "Single points, in VASP unless another code is named, on r²SCAN+rVV10 structures that the learned potential PET-MAD searched, at 0 K with static nuclei. One-shot HSE06 is HSE06's energy and levels on r²SCAN+rVV10's orbitals, without self-consistency. The crystals' ionisation energies in HSE06, one-shot or self-consistent, against 9 from photoemission on oxides and GaN: 7% off on average (our mark is 10%), and 3 are too large in size; the changes between them are 71% off (mark 50%), and 24 of 27 go the right way. This missed our marks. A search with twice the effort, from another seed, found a lower form, by over 0.02 J/m², in 3 of 34 films with an ending or moved ions that keep their phase. The largest gain was 0.09 J/m², or 8% of their mean surface energy. The records give the forms so found, but a film with no such start may have missed as much. With hydrogen on the faces, the levels depend on which of several nearly tied arrangements is lowest. In 33 of our first 94 watered films with several forms, those within 0.1 eV of each other differed by over 0.5 eV in the vacuum's step, and by up to 1.9 eV, or 30% of an ionisation energy. One-shot gaps are wider than self-consistent ones by 10% in TiO2, 32% in CeO2, and within 5% of them in our other compounds that had both."}], "members": [{"member": "1 × (F⁻ added on the polarisation's positive face and O replaced by F on its negative one)", "note": "Its faces have over 11 μC/cm² of uncancelled charge. The bare film that its change counts from is only metastable, 0.35 J/m² over one that has left the phase, in r²SCAN+rVV10.", "r²SCAN+rVV10": 3.85, "one-shot HSE06": 5.05}, {"member": "1 × (OH⁻ added on the polarisation's positive face and H⁺ added on its negative one)", "note": "Its faces have over 11 μC/cm² of uncancelled charge. The bare film that its change counts from is only metastable, 0.35 J/m² over one that has left the phase, in r²SCAN+rVV10.", "r²SCAN+rVV10": 3.34, "one-shot HSE06": 4.54}, {"member": "1 × (O²⁻ added on the polarisation's positive face and O²⁻ taken off on its negative one)", "note": "The bare film that its change counts from is only metastable, 0.35 J/m² over one that has left the phase, in r²SCAN+rVV10.", "r²SCAN+rVV10": 3.32, "one-shot HSE06": 4.49}, {"member": "3 × (F⁻ added on the polarisation's positive face and O replaced by F on its negative one)", "note": "Its faces have over 11 μC/cm² of uncancelled charge. The bare film that its change counts from is only metastable, 0.35 J/m² over one that has left the phase, in r²SCAN+rVV10. It seems to have split into two opposed polar domains, so no shift is given.", "r²SCAN+rVV10": 4.03, "one-shot HSE06": 5.21}, {"member": "3 × (OH⁻ added on the polarisation's positive face and H⁺ added on its negative one)", "note": "A film that we count as having left this phase is 0.02 J/m² lower in r²SCAN+rVV10. Its faces have over 11 μC/cm² of uncancelled charge. The bare film that its change counts from lies on another cut of the crystal, so that change includes rearranging the film from one cut to the other. The bare film that its change counts from is only metastable, 0.35 J/m² over one that has left the phase, in r²SCAN+rVV10. It seems to have split into two opposed polar domains, so no shift is given.", "r²SCAN+rVV10": 3.91, "one-shot HSE06": 5.07}], "agreement": {"margin": 0.05, "one-shot HSE06 against r²SCAN+rVV10": {"on_each_member's_sign": {"agree": 5, "disagree": 0}, "on_each_pair's_order": {"agree": 8, "disagree": 0, "too_close_to_tell": 2}, "mean_difference": 1.18, "mean_absolute_difference_as_percent_of_the_mean_size": 32.0, "mean_absolute_difference_in_changes_between_members_as_percent_of_their_mean_size": 5.5}}}, {"quantity": "the energy of the change from the bare film, against free HF and H2O at 0 K, in eV for each pair of charges", "methods_and_checks": ["Single points, in VASP unless another code is named, on r²SCAN+rVV10 structures that the learned potential PET-MAD searched, at 0 K with static nuclei. One-shot HSE06 is HSE06's energy and levels on r²SCAN+rVV10's orbitals, without self-consistency. It hasn't been checked against measurements. A search with twice the effort, from another seed, found a lower form, by over 0.02 J/m², in 3 of 34 films with an ending or moved ions that keep their phase. The largest gain was 0.09 J/m², or 8% of their mean surface energy. The records give the forms so found, but a film with no such start may have missed as much."], "members": [{"member": "1 × (F⁻ added on the polarisation's positive face and O replaced by F on its negative one)", "note": "Its faces have over 11 μC/cm² of uncancelled charge. The bare film that its change counts from is only metastable, 0.35 J/m² over one that has left the phase, in r²SCAN+rVV10.", "r²SCAN+rVV10": -4.558, "r²SCAN": -4.571, "PBEsol": -4.24, "LDA": -4.292, "one-shot HSE06": -4.494}, {"member": "3 × (F⁻ added on the polarisation's positive face and O replaced by F on its negative one)", "note": "Its faces have over 11 μC/cm² of uncancelled charge. The bare film that its change counts from is only metastable, 0.35 J/m² over one that has left the phase, in r²SCAN+rVV10. It seems to have split into two opposed polar domains, so no shift is given.", "r²SCAN+rVV10": -3.622, "r²SCAN": -3.494, "PBEsol": -3.194, "LDA": -3.445, "one-shot HSE06": -3.239}], "agreement": {"margin": 0.03, "all methods": {"on_each_member's_sign": {"agree": 2, "disagree": 0}, "on_each_pair's_order": {"agree": 1, "disagree": 0}}, "r²SCAN against r²SCAN+rVV10": {"on_each_member's_sign": {"agree": 2, "disagree": 0}, "on_each_pair's_order": {"agree": 1, "disagree": 0}, "mean_difference": 0.0575, "mean_absolute_difference_as_percent_of_the_mean_size": 1.7, "mean_absolute_difference_in_changes_between_members_as_percent_of_their_mean_size": 15.1}, "PBEsol against r²SCAN+rVV10": {"on_each_member's_sign": {"agree": 2, "disagree": 0}, "on_each_pair's_order": {"agree": 1, "disagree": 0}, "mean_difference": 0.373, "mean_absolute_difference_as_percent_of_the_mean_size": 9.1, "mean_absolute_difference_in_changes_between_members_as_percent_of_their_mean_size": 11.8}, "LDA against r²SCAN+rVV10": {"on_each_member's_sign": {"agree": 2, "disagree": 0}, "on_each_pair's_order": {"agree": 1, "disagree": 0}, "mean_difference": 0.222, "mean_absolute_difference_as_percent_of_the_mean_size": 5.4, "mean_absolute_difference_in_changes_between_members_as_percent_of_their_mean_size": 9.5}, "one-shot HSE06 against r²SCAN+rVV10": {"on_each_member's_sign": {"agree": 2, "disagree": 0}, "on_each_pair's_order": {"agree": 1, "disagree": 0}, "mean_difference": 0.224, "mean_absolute_difference_as_percent_of_the_mean_size": 5.5, "mean_absolute_difference_in_changes_between_members_as_percent_of_their_mean_size": 34.1}}}, {"quantity": "the vacuum's level beside the polarisation's negative face, over that beside its positive one, in eV", "methods_and_checks": [{"for": ["1 × (F⁻ added on the polarisation's positive face and O replaced by F on its negative one)", "1 × (O²⁻ added on the polarisation's positive face and O²⁻ taken off on its negative one)", "3 × (F⁻ added on the polarisation's positive face and O replaced by F on its negative one)"], "about": "Single points, in VASP unless another code is named, on r²SCAN+rVV10 structures that the learned potential PET-MAD searched, at 0 K with static nuclei. One-shot HSE06 is HSE06's energy and levels on r²SCAN+rVV10's orbitals, without self-consistency. It hasn't been checked against measurements. A search with twice the effort, from another seed, found a lower form, by over 0.02 J/m², in 3 of 34 films with an ending or moved ions that keep their phase. The largest gain was 0.09 J/m², or 8% of their mean surface energy. The records give the forms so found, but a film with no such start may have missed as much."}, {"for": ["1 × (OH⁻ added on the polarisation's positive face and H⁺ added on its negative one)", "3 × (OH⁻ added on the polarisation's positive face and H⁺ added on its negative one)"], "about": "Single points, in VASP unless another code is named, on r²SCAN+rVV10 structures that the learned potential PET-MAD searched, at 0 K with static nuclei. One-shot HSE06 is HSE06's energy and levels on r²SCAN+rVV10's orbitals, without self-consistency. It hasn't been checked against measurements. A search with twice the effort, from another seed, found a lower form, by over 0.02 J/m², in 3 of 34 films with an ending or moved ions that keep their phase. The largest gain was 0.09 J/m², or 8% of their mean surface energy. The records give the forms so found, but a film with no such start may have missed as much. With hydrogen on the faces, the levels depend on which of several nearly tied arrangements is lowest. In 33 of our first 94 watered films with several forms, those within 0.1 eV of each other differed by over 0.5 eV in the vacuum's step, and by up to 1.9 eV, or 30% of an ionisation energy."}], "members": [{"member": "1 × (F⁻ added on the polarisation's positive face and O replaced by F on its negative one)", "note": "Its faces have over 11 μC/cm² of uncancelled charge. The bare film that its change counts from is only metastable, 0.35 J/m² over one that has left the phase, in r²SCAN+rVV10.", "r²SCAN+rVV10": 0.22, "r²SCAN": 0.22, "PBEsol": 0.2, "LDA": 0.2}, {"member": "1 × (OH⁻ added on the polarisation's positive face and H⁺ added on its negative one)", "note": "Its faces have over 11 μC/cm² of uncancelled charge. The bare film that its change counts from is only metastable, 0.35 J/m² over one that has left the phase, in r²SCAN+rVV10.", "r²SCAN+rVV10": 0.11, "r²SCAN": 0.11, "PBEsol": 0.11, "LDA": 0.13}, {"member": "1 × (O²⁻ added on the polarisation's positive face and O²⁻ taken off on its negative one)", "note": "The bare film that its change counts from is only metastable, 0.35 J/m² over one that has left the phase, in r²SCAN+rVV10.", "r²SCAN+rVV10": 0.18, "r²SCAN": 0.18, "PBEsol": 0.16, "LDA": 0.16}, {"member": "3 × (F⁻ added on the polarisation's positive face and O replaced by F on its negative one)", "note": "Its faces have over 11 μC/cm² of uncancelled charge. The bare film that its change counts from is only metastable, 0.35 J/m² over one that has left the phase, in r²SCAN+rVV10. It seems to have split into two opposed polar domains, so no shift is given.", "r²SCAN+rVV10": -0.11, "r²SCAN": -0.11, "PBEsol": -0.1, "LDA": -0.09}, {"member": "3 × (OH⁻ added on the polarisation's positive face and H⁺ added on its negative one)", "note": "A film that we count as having left this phase is 0.02 J/m² lower in r²SCAN+rVV10. Its faces have over 11 μC/cm² of uncancelled charge. The bare film that its change counts from lies on another cut of the crystal, so that change includes rearranging the film from one cut to the other. The bare film that its change counts from is only metastable, 0.35 J/m² over one that has left the phase, in r²SCAN+rVV10. It seems to have split into two opposed polar domains, so no shift is given.", "r²SCAN+rVV10": -0.06, "r²SCAN": -0.07, "PBEsol": -0.02, "LDA": 0.0}], "agreement": {"margin": 0.05, "all methods": {"on_each_member's_sign": {"agree": 4, "disagree": 0, "too_close_to_tell": 1}, "on_each_pair's_order": {"agree": 7, "disagree": 0, "too_close_to_tell": 3}}, "r²SCAN against r²SCAN+rVV10": {"on_each_member's_sign": {"agree": 5, "disagree": 0}, "on_each_pair's_order": {"agree": 8, "disagree": 0, "too_close_to_tell": 2}, "mean_difference": -0.002, "mean_absolute_difference_as_percent_of_the_mean_size": 1.5, "mean_absolute_difference_in_changes_between_members_as_percent_of_their_mean_size": 2.2}, "PBEsol against r²SCAN+rVV10": {"on_each_member's_sign": {"agree": 4, "disagree": 0, "too_close_to_tell": 1}, "on_each_pair's_order": {"agree": 7, "disagree": 0, "too_close_to_tell": 3}, "mean_difference": 0.002, "mean_absolute_difference_as_percent_of_the_mean_size": 13.2, "mean_absolute_difference_in_changes_between_members_as_percent_of_their_mean_size": 16.7}, "LDA against r²SCAN+rVV10": {"on_each_member's_sign": {"agree": 4, "disagree": 0, "too_close_to_tell": 1}, "on_each_pair's_order": {"agree": 7, "disagree": 0, "too_close_to_tell": 3}, "mean_difference": 0.012, "mean_absolute_difference_as_percent_of_the_mean_size": 20.6, "mean_absolute_difference_in_changes_between_members_as_percent_of_their_mean_size": 22.2}}}, {"quantity": "the polar shift in the film's middle, as a percentage of the crystal's", "methods_and_checks": [{"for": ["1 × (F⁻ added on the polarisation's positive face and O replaced by F on its negative one)", "1 × (O²⁻ added on the polarisation's positive face and O²⁻ taken off on its negative one)", "3 × (F⁻ added on the polarisation's positive face and O replaced by F on its negative one)"], "about": "Single points, in VASP unless another code is named, on r²SCAN+rVV10 structures that the learned potential PET-MAD searched, at 0 K with static nuclei. One-shot HSE06 is HSE06's energy and levels on r²SCAN+rVV10's orbitals, without self-consistency. It hasn't been checked against measurements. A search with twice the effort, from another seed, found a lower form, by over 0.02 J/m², in 3 of 34 films with an ending or moved ions that keep their phase. The largest gain was 0.09 J/m², or 8% of their mean surface energy. The records give the forms so found, but a film with no such start may have missed as much."}, {"for": ["1 × (OH⁻ added on the polarisation's positive face and H⁺ added on its negative one)", "3 × (OH⁻ added on the polarisation's positive face and H⁺ added on its negative one)"], "about": "Single points, in VASP unless another code is named, on r²SCAN+rVV10 structures that the learned potential PET-MAD searched, at 0 K with static nuclei. One-shot HSE06 is HSE06's energy and levels on r²SCAN+rVV10's orbitals, without self-consistency. It hasn't been checked against measurements. A search with twice the effort, from another seed, found a lower form, by over 0.02 J/m², in 3 of 34 films with an ending or moved ions that keep their phase. The largest gain was 0.09 J/m², or 8% of their mean surface energy. The records give the forms so found, but a film with no such start may have missed as much. With hydrogen on the faces, the levels depend on which of several nearly tied arrangements is lowest. In 33 of our first 94 watered films with several forms, those within 0.1 eV of each other differed by over 0.5 eV in the vacuum's step, and by up to 1.9 eV, or 30% of an ionisation energy."}], "members": [{"member": "1 × (F⁻ added on the polarisation's positive face and O replaced by F on its negative one)", "note": "Its faces have over 11 μC/cm² of uncancelled charge. The bare film that its change counts from is only metastable, 0.35 J/m² over one that has left the phase, in r²SCAN+rVV10.", "r²SCAN+rVV10": 61.0}, {"member": "1 × (OH⁻ added on the polarisation's positive face and H⁺ added on its negative one)", "note": "Its faces have over 11 μC/cm² of uncancelled charge. The bare film that its change counts from is only metastable, 0.35 J/m² over one that has left the phase, in r²SCAN+rVV10.", "r²SCAN+rVV10": 77.0}, {"member": "1 × (O²⁻ added on the polarisation's positive face and O²⁻ taken off on its negative one)", "note": "The bare film that its change counts from is only metastable, 0.35 J/m² over one that has left the phase, in r²SCAN+rVV10.", "r²SCAN+rVV10": 110.0}, {"member": "3 × (F⁻ added on the polarisation's positive face and O replaced by F on its negative one)", "note": "Its faces have over 11 μC/cm² of uncancelled charge. The bare film that its change counts from is only metastable, 0.35 J/m² over one that has left the phase, in r²SCAN+rVV10. It seems to have split into two opposed polar domains, so no shift is given."}, {"member": "3 × (OH⁻ added on the polarisation's positive face and H⁺ added on its negative one)", "note": "A film that we count as having left this phase is 0.02 J/m² lower in r²SCAN+rVV10. Its faces have over 11 μC/cm² of uncancelled charge. The bare film that its change counts from lies on another cut of the crystal, so that change includes rearranging the film from one cut to the other. The bare film that its change counts from is only metastable, 0.35 J/m² over one that has left the phase, in r²SCAN+rVV10. It seems to have split into two opposed polar domains, so no shift is given."}]}, {"quantity": "the film's energy over the compound's usual crystal, against free H2O at 0 K, in meV per cation", "methods_and_checks": ["Single points, in VASP unless another code is named, on r²SCAN+rVV10 structures that the learned potential PET-MAD searched, at 0 K with static nuclei. One-shot HSE06 is HSE06's energy and levels on r²SCAN+rVV10's orbitals, without self-consistency. It hasn't been checked against measurements. A search with twice the effort, from another seed, found a lower form, by over 0.02 J/m², in 3 of 34 films with an ending or moved ions that keep their phase. The largest gain was 0.09 J/m², or 8% of their mean surface energy. The records give the forms so found, but a film with no such start may have missed as much."], "members": [{"member": "1 × (OH⁻ added on the polarisation's positive face and H⁺ added on its negative one)", "note": "Its faces have over 11 μC/cm² of uncancelled charge. The bare film that its change counts from is only metastable, 0.35 J/m² over one that has left the phase, in r²SCAN+rVV10.", "r²SCAN+rVV10": 530.0, "r²SCAN": 475.6, "PBEsol": 447.9, "LDA": 493.1, "one-shot HSE06": 453.3}, {"member": "3 × (OH⁻ added on the polarisation's positive face and H⁺ added on its negative one)", "note": "A film that we count as having left this phase is 0.02 J/m² lower in r²SCAN+rVV10. Its faces have over 11 μC/cm² of uncancelled charge. The bare film that its change counts from lies on another cut of the crystal, so that change includes rearranging the film from one cut to the other. The bare film that its change counts from is only metastable, 0.35 J/m² over one that has left the phase, in r²SCAN+rVV10. It seems to have split into two opposed polar domains, so no shift is given.", "r²SCAN+rVV10": 382.8, "r²SCAN": 343.1, "PBEsol": 319.3, "LDA": 338.3, "one-shot HSE06": 336.8}], "agreement": {"margin": 3.0, "all methods": {"on_each_member's_sign": {"agree": 2, "disagree": 0}, "on_each_pair's_order": {"agree": 1, "disagree": 0}}, "r²SCAN against r²SCAN+rVV10": {"on_each_member's_sign": {"agree": 2, "disagree": 0}, "on_each_pair's_order": {"agree": 1, "disagree": 0}, "mean_difference": -47.0, "mean_absolute_difference_as_percent_of_the_mean_size": 10.3, "mean_absolute_difference_in_changes_between_members_as_percent_of_their_mean_size": 10.0}, "PBEsol against r²SCAN+rVV10": {"on_each_member's_sign": {"agree": 2, "disagree": 0}, "on_each_pair's_order": {"agree": 1, "disagree": 0}, "mean_difference": -72.8, "mean_absolute_difference_as_percent_of_the_mean_size": 16.0, "mean_absolute_difference_in_changes_between_members_as_percent_of_their_mean_size": 12.6}, "LDA against r²SCAN+rVV10": {"on_each_member's_sign": {"agree": 2, "disagree": 0}, "on_each_pair's_order": {"agree": 1, "disagree": 0}, "mean_difference": -40.7, "mean_absolute_difference_as_percent_of_the_mean_size": 8.9, "mean_absolute_difference_in_changes_between_members_as_percent_of_their_mean_size": 5.2}, "one-shot HSE06 against r²SCAN+rVV10": {"on_each_member's_sign": {"agree": 2, "disagree": 0}, "on_each_pair's_order": {"agree": 1, "disagree": 0}, "mean_difference": -61.3, "mean_absolute_difference_as_percent_of_the_mean_size": 13.4, "mean_absolute_difference_in_changes_between_members_as_percent_of_their_mean_size": 20.9}}}, {"quantity": "the energy of the change from the bare film, against free H2O at 0 K, in eV for each pair of charges", "methods_and_checks": ["Single points, in VASP unless another code is named, on r²SCAN+rVV10 structures that the learned potential PET-MAD searched, at 0 K with static nuclei. One-shot HSE06 is HSE06's energy and levels on r²SCAN+rVV10's orbitals, without self-consistency. It hasn't been checked against measurements. A search with twice the effort, from another seed, found a lower form, by over 0.02 J/m², in 3 of 34 films with an ending or moved ions that keep their phase. The largest gain was 0.09 J/m², or 8% of their mean surface energy. The records give the forms so found, but a film with no such start may have missed as much."], "members": [{"member": "1 × (OH⁻ added on the polarisation's positive face and H⁺ added on its negative one)", "note": "Its faces have over 11 μC/cm² of uncancelled charge. The bare film that its change counts from is only metastable, 0.35 J/m² over one that has left the phase, in r²SCAN+rVV10.", "r²SCAN+rVV10": -3.319, "r²SCAN": -3.16, "PBEsol": -2.896, "LDA": -3.18, "one-shot HSE06": -2.915}, {"member": "3 × (OH⁻ added on the polarisation's positive face and H⁺ added on its negative one)", "note": "A film that we count as having left this phase is 0.02 J/m² lower in r²SCAN+rVV10. Its faces have over 11 μC/cm² of uncancelled charge. The bare film that its change counts from lies on another cut of the crystal, so that change includes rearranging the film from one cut to the other. The bare film that its change counts from is only metastable, 0.35 J/m² over one that has left the phase, in r²SCAN+rVV10. It seems to have split into two opposed polar domains, so no shift is given.", "r²SCAN+rVV10": -2.677, "r²SCAN": -2.467, "PBEsol": -2.337, "LDA": -2.712, "one-shot HSE06": -2.214}], "agreement": {"margin": 0.03, "all methods": {"on_each_member's_sign": {"agree": 2, "disagree": 0}, "on_each_pair's_order": {"agree": 1, "disagree": 0}}, "r²SCAN against r²SCAN+rVV10": {"on_each_member's_sign": {"agree": 2, "disagree": 0}, "on_each_pair's_order": {"agree": 1, "disagree": 0}, "mean_difference": 0.184, "mean_absolute_difference_as_percent_of_the_mean_size": 6.2, "mean_absolute_difference_in_changes_between_members_as_percent_of_their_mean_size": 7.9}, "PBEsol against r²SCAN+rVV10": {"on_each_member's_sign": {"agree": 2, "disagree": 0}, "on_each_pair's_order": {"agree": 1, "disagree": 0}, "mean_difference": 0.381, "mean_absolute_difference_as_percent_of_the_mean_size": 12.7, "mean_absolute_difference_in_changes_between_members_as_percent_of_their_mean_size": 12.9}, "LDA against r²SCAN+rVV10": {"on_each_member's_sign": {"agree": 2, "disagree": 0}, "on_each_pair's_order": {"agree": 1, "disagree": 0}, "mean_difference": 0.052, "mean_absolute_difference_as_percent_of_the_mean_size": 2.9, "mean_absolute_difference_in_changes_between_members_as_percent_of_their_mean_size": 27.1}, "one-shot HSE06 against r²SCAN+rVV10": {"on_each_member's_sign": {"agree": 2, "disagree": 0}, "on_each_pair's_order": {"agree": 1, "disagree": 0}, "mean_difference": 0.433, "mean_absolute_difference_as_percent_of_the_mean_size": 14.5, "mean_absolute_difference_in_changes_between_members_as_percent_of_their_mean_size": 9.2}}}]}